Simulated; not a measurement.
{"formula": "SrLaMg6", "space_group": "Amm2", "property": "orbital make-up of the electronic states", "method": {"name": "r²SCAN, with Löwdin's projections of the states", "program": "our DFT code", "known_error": "In our tests on 61 crystals, our DFT code and VASP agreed within 0.05 eV on a centre and 1 point on a share nine times in ten, but another choice of orbitals often changes a share by 10 to 60% of itself, and typically moves a centre by 0.1 eV, or by 0.3 for an early metal's d and 0.7 for a metal's p."}, "notes": ["Our DFT code projects the states on free atoms' orbitals, made orthogonal by Löwdin's method, and our own script averages over energy, so counts and shares are approximate.", "A shell's centre is the mean energy of the middle 80% of its filled states, over all its element's atoms, and its marks are the means around their 10% and 90% points. Its count includes its share of the bonds, so a formally empty shell has one too.", "Energies are from the Fermi level, and states are counted down to −12 eV, or −17 for La 5d. A shell may have gaps between its marks, so its centre is a mean and needn't be a level. Weight in a distant band can pull a mark far out, and the centre too.", "Densities of states are of both spins, and are converged to about 5%, except beside narrow peaks and in dips. Those at the Fermi level are averaged over about 0.1 eV, so beside a steep edge they take in its tail.", "The empty d shell of Sr is projected on for the shares, and not for the counts.", "The d shells of Sr and La are wide enough to take in part of the neighbours' states, so their weight in the filled states and at the Fermi level can be too high.", "The f shell of La is empty in the free atom, so its count is mixed in from other states, and its weight in the filled states and at the Fermi level depends much on the projection."], "caution": "Some of these results are doubtful; see the notes after them.", "values": {"filled_shells": {"La 5d": {"electrons_per_atom": 3.3, "centre_eV": -1.08, "lower_mark_eV": -2.7, "upper_mark_eV": -0.2}, "La 4f": {"electrons_per_atom": 0.1, "centre_eV": -0.63, "lower_mark_eV": -1.9, "upper_mark_eV": -0.1}}, "states_at_the_fermi_level_per_eV_per_atom": 0.91, "mean_states_per_eV_per_atom_in_ranges_from_the_fermi_level": {"−1.5 to 0 eV": 0.59, "−0.3 to 0 eV": 0.73, "0 to 0.3 eV": 0.79, "0 to 1.5 eV": 0.64}, "shares_at_the_fermi_level_percent": {"La 5d": 32, "Sr 4d": 26, "La 4f": 2, "the rest": 41}, "states_at_the_fermi_level_per_eV_per_atom_of_its_element": {"Sr 4d": 1.87, "La 5d": 2.33, "La 4f": 0.12}}, "structure": {"cell": {"a": 5.287, "b": 7.283, "c": 11.949}, "sites": [["Sr", "2a", 0, 0, 0], ["La", "2b", 0.5, 0, 0.3079], ["Mg", "2a", 0, 0, 0.4895], ["Mg", "2b", 0.5, 0, 0.8095], ["Mg", "4d", 0, 0.2233, 0.739], ["Mg", "4e", 0.5, 0.2141, 0.571]], "relaxed_in": "r²SCAN", "starting_structure": "a calculated one from the Alexandria database"}, "ground_state": {"method": "r²SCAN", "program": "our DFT code", "energy_above_hull_meV_per_atom": 85, "magnetic_order": "none"}, "notes_on_the_results": {"notes": ["Within 1.5 eV of the Fermi level the density of states, per eV and atom and averaged over about 0.1 eV, is highest (0.91) at +0.05 eV. Within 1.5 eV of the Fermi level it is lowest (0.37) at −1.40 eV.", "The rest of the states lies in shells that aren't named, such as most elements' outer s, or in no orbital, as between the atoms. At the Fermi level it is so large that the named shells are a poor description. Most metals' empty p shells aren't projected on, so their neighbours' counts and shares take in part of that weight.", "The remaining notes are on the crystal's structure and ground state.", "Learned potentials relaxed some other structures of this formula and put them higher, and DFT didn't calculate them, so one may still be lower."]}, "run_times": {"this_property": ["Our DFT code, r²SCAN single point with density of states, 2 runs (8 atoms, 252 k-points, 1,573-point k-mesh for the density of states): 39 s each on 16 vCPUs (AMD EPYC).", "Of these, the runs added for the analysis of the shells (methods run: r²SCAN) used 10 vCPU-minutes.", "Of these, the runs added for the analysis of the Fermi level (methods run: r²SCAN) used 10 vCPU-minutes.", "A calculation may also rest on runs that weren't added for it."]}}